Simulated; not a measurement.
{"formula": "NaTaO3", "space_group": "P4/mbm", "property": "lattice thermal conductivity", "of": {"temperature_K": 300}, "method": {"name": "harmonic phonons by finite displacements in r²SCAN", "program": "Our DFT code for the forces and phonopy 4.13 for the interpolation, with our own scripts for the force constants and sums", "known_error": "In our tests of r²SCAN, 11 of 136 crystals with a measured structure had an imaginary mode, and in 7 crystals whose lowest mode was at 20i to 73i cm⁻¹, VASP's lay within 9 cm⁻¹ of it."}, "notes": ["The values leave out spin–orbit coupling.", "The remaining notes are on the crystal's structure and ground state.", "A real form can lie above another if it is made at high pressure or temperature. DFT can also misrank two forms, as r²SCAN puts rutile above anatase, and hcp Co above bcc.", "The gap in r²SCAN is typically 20 to 30% too narrow, by our tests.", "With spin–orbit coupling a gap in r²SCAN is usually too narrow, so it needn't be nearer the real one than the gap without."], "caution": "Some of these results are doubtful; see the notes after them.", "values": {"conductivity_W_per_m_K": null}, "structure": {"cell": {"a": 5.48, "c": 3.955}, "sites": [["Na", "2c", 0, 0.5, 0.5], ["Ta", "2a", 0, 0, 0], ["O", "2b", 0, 0, 0.5], ["O", "4g", 0.1984, 0.6984, 0]], "relaxed_in": "r²SCAN", "starting_structure": "a measured one from the Crystallography Open Database"}, "ground_state": {"method": "r²SCAN", "program": "our DFT code", "energy_above_hull_meV_per_atom": 8, "magnetic_order": "none"}, "notes_on_the_results": {"notes": ["No conductivity was calculated, since the Boltzmann equation needs every phonon to be real.", "There are imaginary modes at 3 of the 7 wavevectors that were calculated. The lowest calculated mode is 95i cm⁻¹ at Z. It has 94% of its kinetic energy on O. O moves furthest. So the crystal would distort at 0 K, unless zero-point motion prevents it. Heat can make such a structure stable, which harmonic phonons can't show.", "The remaining notes are on the crystal's structure and ground state.", "The crystal lies 8 meV per atom above another structure of this formula, a measured one (COD 2310716) in space group Pnma."]}, "run_times": {"this_property": ["Our DFT code, r²SCAN single point, 27 runs: from 10 s (10 atoms, 128 k-points) to 44 s (20 atoms, 64 k-points) on 4 vCPUs (Intel Xeon), summing to 16 min.", "Our DFT code, r²SCAN single point, 9 runs (40 atoms, 32 k-points): 12 to 40 s each on 16 vCPUs, summing to 3.9 min.", "Our DFT code, r²SCAN DFPT permittivity and Born charges with their ground state (10 atoms, 72 k-points, further k-points of its own for the field's response): 39 s on 4 vCPUs (Intel Xeon).", "phonopy, phonon spectrum and thermal properties from given force constants (10 atoms): 2 s on 4 vCPUs (AMD EPYC).", "phonopy, phonon density of states from given force constants (10 atoms): 2 s on 4 vCPUs (AMD EPYC).", "Together these used 2.2 vCPU-hours."]}}